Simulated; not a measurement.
{"formula": "Sr2Ca17", "space_group": "R-3m", "property": "relaxed structure and formation energy", "method": {"name": "r²SCAN", "program": "dft", "known_error": "On alloys and other crystals with few anions or none in our tests, it missed measured formation enthalpies by 0.05 eV per atom and volumes by 1.5% on average. Its competing phases and elements may have used any of our builds. Put on one zero, their energies agreed within 0.13 meV per atom in nine of ten, but about one magnetic run in fifty ended in another state."}, "notes": ["A learned potential took the relaxation's first steps, and DFT finished it. No distortion of lower symmetry was looked for, except any that an order of spins or orbitals brings, so the crystal may be unstable against one.", "The hull is built from a list of measured and predicted phases of these elements, in the same method. Most of those were relaxed by a learned potential and then loosely by DFT, which in a few left the potential's cell as it was.", "The states at the Fermi level are averaged over about 0.1 eV.", "A label such as Ca1 counts that element's sites, in the structure's order.", "The formation energy is relative to fcc Sr (ferromagnetic in r²SCAN, unlike the real metal; the moments lower that metal by about 8 meV per Sr atom) and fcc Ca."], "caution": "Some of these results are doubtful; see the notes after them.", "values": {"formation_energy_eV_per_atom": 0.098, "energy_above_hull_meV_per_atom": 99, "cohesive_energy_eV_per_atom": 1.96, "band_gap_eV": 0.0, "states_at_fermi_level_per_eV_per_atom": 1.14, "unenhanced_sommerfeld_coefficient_mJ_per_K2_per_mol_of_atoms": 2.7, "density_g_per_cm3": 1.58, "volume_Å3_per_atom": 47.37, "magnetic_order": "ferromagnetic", "kind_of_order_is_decided_in_this_method": false, "net_moment_μB_per_formula_unit": 0.83, "dimensions_of_bonding": 3, "is_polar": false, "nearest_neighbours_Å": {"Ca–Ca": 3.68, "Sr–Ca": 4.4}, "neighbours": {"Sr": "7 Ca (1 at 4.40 and 6 at 4.47 Å)", "Ca1": "13 Ca at 3.70 to 4.26 Å and 1 Sr at 4.40 Å", "Ca2": "10 Ca (4 at 3.71, 4 at 3.74 and 2 at 3.92 Å)", "Ca3": "10 Ca at 3.74 to 4.26 Å and 2 Sr at 4.47 Å", "Ca4": "9 Ca at 3.68 to 4.07 Å"}, "lowest_mixture_of_other_formulas": [{"formula": "Ca", "share_of_atoms": 0.842}, {"formula": "Sr2Ca", "space_group": "P-3m1", "share_of_atoms": 0.158, "formation_energy_eV_per_atom": -0.01, "structure_is_from": "our own calculations"}], "energy_above_that_mixture_meV_per_atom": 99}, "structure": {"cell": {"a": 12.752, "c": 19.174}, "sites": [["Sr", "6c", 0, 0, 0.3261], ["Ca", "6c", 0, 0, 0.0964], ["Ca", "9d", 0.5, 0, 0.5], ["Ca", "18f", 0.301, 0, 0], ["Ca", "18h", 0.1647, 0.8353, 0.4848]], "relaxed_in": "r²SCAN", "before_relaxation": {"source": "a calculated one from the Alexandria database", "space_group": "R-3m", "cell": {"a": 12.663, "c": 18.93}, "sites": [["Sr", "6c", 0, 0, 0.3278], ["Ca", "6c", 0, 0, 0.0969], ["Ca", "9d", 0.5, 0, 0.5], ["Ca", "18f", 0.3018, 0, 0], ["Ca", "18h", 0.1654, 0.8346, 0.4862]]}}, "notes_on_the_results": {"notes": ["Another structure of this formula, one built by analogy in space group P6_3/mmc, lies 18 meV per atom below the crystal. That structure has a formation energy of 0.080 eV per atom and 47.4 Å³ per atom, and is listed with 38 atoms in its primitive cell. On its own mesh of k-points, that structure's gap is zero in r²SCAN.", "The magnetic order is undecided, since no order with opposed spins was tried. DFT often gives a metal weak moments that the real one lacks, so this one's may not be real."]}, "run_times": {"relaxation_and_ground_state": ["The learned potential PET-MAD, first guess at the structure, which DFT may not use (19 atoms): 14 s on 4 vCPUs (AMD EPYC).", "r²SCAN single point, 2 runs (19 atoms): 20 s (50 k-points, light settings) and 2.8 min (3×3×3 k-mesh, spin-polarised) on 4 vCPUs (Intel Xeon).", "r²SCAN single point, 2 runs (19 atoms, 50 k-points, spin-polarised, light settings): 38 to 40 s each on 16 vCPUs (Intel Xeon).", "r²SCAN relaxation, 3 runs (19 atoms): from 54 s (108 k-points, 5 steps) to 2.8 min (108 k-points, spin-polarised, 3 steps) on 16 vCPUs (Intel Xeon), summing to 5.5 min.", "r²SCAN single point with band energies (19 atoms, 108 k-points, bands at 35 k-points, spin-polarised): 3.8 min on 16 vCPUs (Intel Xeon).", "Together these used 3.1 vCPU-hours."]}}